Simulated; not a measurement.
{"formula": "Sr3BiO6", "space_group": "P2_1/c", "property": "relaxed structure and formation energy", "method": {"name": "r²SCAN", "program": "dft", "known_error": "On oxides and halides in our tests, it missed measured formation enthalpies by 0.07 eV per atom and volumes by 1% on average. Its competing phases and elements may have used any of our builds. Put on one zero, their energies agreed within 0.13 meV per atom in nine of ten, but about one magnetic run in fifty ended in another state."}, "notes": ["A learned potential took the relaxation's first steps, and DFT finished it. No distortion of lower symmetry was looked for, except any that an order of spins or orbitals brings, so the crystal may be unstable against one.", "The values with spin–orbit coupling rest on a further run, with no atom moved and the spins started along c. All the others leave it out. In our tests on four compounds of Pb, formation energies lay 0.12 eV per atom below measured enthalpies on average without the coupling, and 0.03 below with it.", "The hull is built from a list of measured and predicted phases of these elements, in the same method. Most of those were relaxed by a learned potential and then loosely by DFT, which in a few left the potential's cell as it was.", "Without spin–orbit coupling, which lowers free atoms of Tl, Pb, Bi and Po, the cohesive energy is too high.", "The states at the Fermi level are averaged over about 0.1 eV.", "A label such as Sr1 counts that element's sites, in the structure's order.", "The formation energy is relative to fcc Sr (ferromagnetic in r²SCAN, unlike the real metal; the moments lower that metal by about 8 meV per Sr atom), rhombohedral Bi and O₂ molecules.", "r²SCAN can give a metal moments that are too large, or that the real one lacks, and can choose the wrong order."], "caution": "Some of these results are doubtful; see the notes after them.", "structure": {"cell": {"a": 6.005, "b": 6.266, "c": 10.407, "beta": 124.75}, "sites": [["Sr", "2a", 0, 0, 0], ["Sr", "4e", 0.2226, 0.0543, 0.7432], ["Bi", "2d", 0.5, 0, 0.5], ["O", "4e", 0.1687, 0.1842, 0.4471], ["O", "4e", 0.2456, 0.7274, 0.4246], ["O", "4e", 0.3955, 0.0614, 0.2728]], "relaxed_in": "r²SCAN", "before_relaxation": {"source": "a calculated one from the Alexandria database", "space_group": "P2_1/c", "cell": {"a": 6.085, "b": 6.323, "c": 10.561, "beta": 124.84}, "sites": [["Sr", "2a", 0, 0, 0], ["Sr", "4e", 0.2241, 0.0529, 0.7439], ["Bi", "2d", 0.5, 0, 0.5], ["O", "4e", 0.1647, 0.1867, 0.4448], ["O", "4e", 0.2418, 0.7267, 0.4225], ["O", "4e", 0.397, 0.0636, 0.2724]]}}, "values": {"formation_energy_eV_per_atom": -2.19, "energy_above_hull_meV_per_atom": 81, "cohesive_energy_eV_per_atom": 4.66, "band_gap_eV": 0.0, "states_at_fermi_level_per_eV_per_atom": 0.38, "unenhanced_sommerfeld_coefficient_mJ_per_K2_per_mol_of_atoms": 0.9, "density_g_per_cm3": 5.86, "volume_Å3_per_atom": 16.09, "magnetic_order": "ferromagnetic", "kind_of_order_is_decided_in_this_method": false, "net_moment_μB_per_formula_unit": 1.0, "formation_energy_with_spin_orbit_eV_per_atom": -2.143, "band_gap_with_spin_orbit_eV": 0.0, "states_at_fermi_level_with_spin_orbit_per_eV_per_atom": 0.39, "dimensions_of_bonding": 3, "is_polar": false, "nearest_neighbours_Å": {"Bi–O": 2.08, "Sr–O": 2.43}, "neighbours": {"Sr1": "6 O (2 at 2.43 and 4 at 2.48 Å) [SrO₆ octahedron, angles 83 to 97°]", "Sr2": "8 O at 2.50 to 3.28 Å [1 more O at 3.69 Å]", "Bi": "6 O (2 at 2.08, 2 at 2.11 and 2 at 2.12 Å) [BiO₆ octahedron]", "O1": "1 Bi at 2.08 Å and 4 Sr (2 at 2.43 to 2.52 and 2 at 2.84 to 3.02 Å)", "O2": "1 Bi at 2.12 Å and 4 Sr (3 at 2.48 to 2.69 and 1 at 3.28 Å)", "O3": "1 Bi at 2.11 Å and 3 Sr (1 at 2.48, 1 at 2.50 and 1 at 2.57 Å)"}, "shortest_distances_of_other_pairs_Å": {"Sr–Sr": 3.48, "Sr–Bi": 3.56}, "lowest_mixture_of_other_formulas": [{"formula": "Sr6Bi2O11", "space_group": "P1", "share_of_atoms": 0.475, "formation_energy_eV_per_atom": -2.376, "structure_is_by_analogy": true}, {"formula": "Sr4Bi2O9", "space_group": "P2_1/c", "share_of_atoms": 0.375, "formation_energy_eV_per_atom": -2.206, "structure_is_by_analogy": true}, {"formula": "SrO2", "space_group": "C2/c", "share_of_atoms": 0.15, "formation_energy_eV_per_atom": -2.097, "structure_is_from": "OQMD"}], "energy_above_that_mixture_meV_per_atom": 81}, "notes_on_the_results": {"notes": ["Through its 6 O, Sr1 shares faces with 2 Sr, edges with 4 Sr, and corners with 2 Sr (Sr–O–Sr 110°) and 6 Bi. Through its 8 O, Sr2 shares faces with 1 Sr and 1 Bi, edges with 6 Sr and 2 Bi, and corners with 7 Sr and 1 Bi. Through its 6 O, Bi shares faces with 2 Sr, edges with 4 Sr, and corners with 8 Sr.", "The SrO₂ in the mixture lies 9 meV per atom below a measured form, which is in space group I4/mmm (COD 1010114).", "Another structure of this formula, one from Alexandria in space group R-3, lies 11 meV per atom above the crystal.", "The magnetic order is undecided, since the lowest states are too close to rank with confidence.", "The crystal's carriers and moments are those of holes in its anions' p bands. A functional without exact exchange spreads such holes too far, and so can a hybrid on the same symmetric structure. A real crystal would probably trap them, on single anions or in bonds between two, and not be a magnetic metal."]}, "run_times": {"relaxation_and_ground_state": ["The learned potential PET-MAD, first guess at the structure, which DFT may not use (20 atoms): 14 s on 4 vCPUs (AMD EPYC).", "r²SCAN single point (20 atoms, 36 k-points, spin-polarised): 20 s on 4 vCPUs (AMD EPYC).", "r²SCAN single point, 57 runs: from 7 s (20 atoms, 96 k-points, light settings) to 52 s (20 atoms, 280 k-points, spin-polarised) on 16 vCPUs, summing to 24 min.", "r²SCAN relaxation (20 atoms, 108 k-points, spin-polarised, 5 steps): 28 s on 16 vCPUs (AMD EPYC).", "r²SCAN single point with band energies, 2 runs (20 atoms, 280 k-points, spin-polarised): 31 s (bands at 20 k-points) and 44 s (bands at 209 k-points) on 16 vCPUs (AMD EPYC).", "r²SCAN single point with density of states (20 atoms, 60 k-points, 480-point k-mesh for the density of states, spin-polarised): 21 s on 16 vCPUs (AMD EPYC).", "r²SCAN+SOC single point with density of states (20 atoms, 60 k-points, 480-point k-mesh for the density of states): 90 s on 16 vCPUs (AMD EPYC).", "Together these used 7.4 vCPU-hours."]}}